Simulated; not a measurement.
{"formula": "PbZrO3", "space_group": "Cm", "property": "phonon spectrum", "method": {"name": "harmonic phonons by finite displacements in r²SCAN", "program": "The DFT code for the forces and phonopy 4.13 for the interpolation, with our own scripts for the force constants and sums", "known_error": "In our tests of r²SCAN on insulators without moments, the highest optical frequency at Γ, without any longitudinal shift, was typically 1.3% from the measured one (91 crystals) and the entropy at 298 K 1.2% (62), with nine in ten within about 6 and 4%, but one soft polar mode was 30% too low."}, "notes": ["The force constants are from frozen waves at 6 distinct wavevectors, on a superlattice that is at least 8 Å across.", "The LO–TO splitting is from Born charges and ε∞ found by perturbation theory with r²SCAN.", "The optical frequencies at Γ are without the shift of the longitudinal modes.", "The sums over the modes are given whether or not the crystal survives to each temperature, and leave out anharmonicity and thermal expansion.", "An instability between the calculated wavevectors could be missed, as could a weak one to a uniform strain.", "The Debye temperature is that of a Debye spectrum with the same mean frequency, and can lie far from the usual one, which rests on the sound waves.", "The dispersion's lines are in the reciprocal axes of the conventional cell, and run from Γ up to the wave that doubles the primitive cell. A point with * is interpolated, which is least sure for the lowest branches, and can make a real mode imaginary. At ζ = 0 the longitudinal modes have their shift for that direction. On a superlattice under 10 Å across, a low mode with * can be off by half or more, as one was in our test of HfVGe. Here the interpolation may well make the lowest modes too soft.", "Wavevectors q are in the reciprocal axes of the conventional cell.", "The vibrations are calculated without spin–orbit coupling, which can shift them with such heavy atoms.", "The remaining notes are on the crystal's structure and ground state.", "The gap in r²SCAN is typically 20 to 30% too narrow, by our tests.", "With spin–orbit coupling a gap in r²SCAN is usually too narrow, so it needn't be nearer the real one than the gap without."], "caution": "Some of these results are doubtful; see the notes after them.", "structure": {"cell": {"a": 8.392, "b": 8.266, "c": 4.203, "beta": 90.61}, "sites": [["Pb", "2a", 0, 0, 0], ["Pb", "2a", 0.4842, 0, 0.9489], ["Zr", "4b", 0.2134, 0.2504, 0.521], ["O", "2a", 0.1611, 0, 0.5524], ["O", "2a", 0.713, 0, 0.5792], ["O", "4b", 0.1873, 0.233, 0.0392], ["O", "4b", 0.4516, 0.2192, 0.5635]], "relaxed_in": "r²SCAN", "starting_structure": "a calculated one from the Alexandria database"}, "values": {"has_imaginary_modes": null, "highest_frequency_cm-1": 788, "optical_frequencies_at_gamma_cm-1": [6, 45, 57, 66, 98, 112, 144, 164, 176, 192, 215, 224, 227, 234, 256, 268, 280, 308, 315, 330, 418, 487, 494, 510, 534, 554, 758], "highest_longitudinal_frequency_at_gamma_cm-1": 760, "frequencies_at_zone_boundary_cm-1": {"q = (1, 0, 1/2)": [19, 37, 44, 49, 55, 71, 96, 104, 142, 146, 195, 203, 217, 249, 250, 274, 282, 282, 288, 309, 317, 346, 406, 440, 484, 493, 553, 556, 755, 758], "q = (0, 0, 1/2)": [26, 38, 50, 53, 61, 84, 98, 100, 127, 133, 150, 214, 225, 226, 246, 258, 262, 274, 292, 297, 326, 327, 383, 446, 494, 510, 548, 552, 703, 788], "q = (1/2, 1/2, 0)": [28, 39, 56, 59, 75, 75, 115, 122, 133, 164, 176, 185, 205, 214, 227, 247, 258, 263, 276, 284, 286, 325, 397, 421, 495, 506, 535, 545, 704, 726], "q = (1/2, 1/2, 1/2)": [32, 40, 47, 52, 67, 79, 125, 144, 148, 155, 188, 192, 221, 225, 236, 251, 272, 278, 295, 306, 315, 333, 388, 426, 513, 530, 538, 556, 751, 759], "q = (1, 0, 0)": [38, 40, 57, 73, 84, 92, 108, 126, 129, 134, 196, 196, 199, 214, 233, 236, 258, 261, 281, 284, 293, 332, 424, 442, 476, 504, 513, 517, 702, 710]}, "dispersion_cm-1": {"(ζ, 0, 0)": {"ζ = 0": [0, 0, 0, 6, 47, 57, 71, 100, 127, 144, 164, 176, 192, 224, 224, 227, 243, 268, 280, 308, 309, 330, 395, 418, 487, 510, 519, 554, 665, 758], "ζ = 1/2*": [21, 37, 50, 59, 71, 78, 90, 114, 135, 164, 173, 176, 201, 211, 220, 235, 250, 269, 273, 293, 298, 334, 409, 428, 488, 507, 515, 534, 690, 730], "ζ = 1": [38, 40, 57, 73, 84, 92, 108, 126, 129, 134, 196, 196, 199, 214, 233, 236, 258, 261, 281, 284, 293, 332, 424, 442, 476, 504, 513, 517, 702, 710]}, "(0, ζ, 0)": {"ζ = 0": [0, 0, 0, 43, 45, 66, 98, 112, 114, 144, 164, 176, 203, 215, 227, 234, 256, 268, 280, 302, 315, 330, 388, 418, 489, 494, 534, 550, 665, 760], "ζ = 1/2*": [34, 43, 55, 59, 72, 78, 106, 119, 137, 166, 173, 190, 210, 212, 230, 239, 254, 259, 276, 289, 299, 322, 403, 420, 489, 501, 531, 548, 693, 741], "ζ = 1": [38, 40, 57, 73, 84, 92, 108, 126, 129, 134, 196, 196, 199, 214, 233, 236, 258, 261, 281, 284, 293, 332, 424, 442, 476, 504, 513, 517, 702, 710]}, "(0, 0, ζ)": {"ζ = 0": [0, 0, 0, 6, 45, 57, 71, 111, 123, 144, 164, 177, 192, 224, 227, 233, 238, 267, 280, 302, 308, 325, 409, 422, 487, 510, 520, 554, 664, 758], "ζ = 1/4*": [18, 38, 47, 51, 71, 83, 87, 110, 128, 164, 164, 190, 215, 216, 221, 239, 244, 264, 277, 300, 324, 337, 394, 433, 498, 515, 530, 552, 683, 769], "ζ = 1/2": [26, 38, 50, 53, 61, 84, 98, 100, 127, 133, 150, 214, 225, 226, 246, 258, 262, 274, 292, 297, 326, 327, 383, 446, 494, 510, 548, 552, 703, 788]}}, "density_of_states": {"bin_width_cm-1": 40, "percent_of_modes": [5, 14, 5, 8, 8, 10, 12, 8, 4, 2, 4, 0, 6, 7, 0, 0, 0, 2, 3, 1]}, "mean_frequency_cm-1": 276, "mean_frequency_by_element_cm-1": {"Pb": 69, "Zr": 223, "O": 362}, "debye_temperature_of_the_mean_frequency_K": 529, "widest_gap_cm-1": 100, "branch_groups": [{"branches": 22, "range_cm-1": [0, 363], "kinetic_energy_percent": {"O": 47, "Pb": 27, "Zr": 25}}, {"branches": 2, "range_cm-1": [377, 447], "kinetic_energy_percent": {"O": 90}}, {"branches": 4, "range_cm-1": [476, 561], "kinetic_energy_percent": {"O": 95}}, {"branches": 2, "range_cm-1": [661, 788], "kinetic_energy_percent": {"O": 96}}], "zero_point_energy_meV_per_atom": 51.3, "vibrational_free_energy_meV_per_atom": {"50 K": 50, "100 K": 47, "200 K": 31, "298 K": 7, "600 K": -107, "1000 K": -315}, "vibrational_entropy_J_per_K_mol_atoms": {"50 K": 4.2, "100 K": 9.9, "200 K": 20.0, "298 K": 27.8, "600 K": 43.5, "1000 K": 55.8}, "isochoric_heat_capacity_J_per_K_mol_atoms": {"50 K": 5.8, "100 K": 11.2, "200 K": 17.8, "298 K": 20.8, "600 K": 23.7, "1000 K": 24.5}, "isochoric_specific_heat_at_298_K_J_per_g_K": 0.301, "mean_on_site_force_constant_N_per_m": {"Pb": 95, "Zr": 329, "O": 156}, "rms_displacement_along_one_axis_at_298_K_Å": null, "rms_displacement_along_one_axis_at_0_K_Å": null, "rms_displacement_by_axis_at_298_K_Å": null}, "ground_state": {"method": "r²SCAN", "program": "dft", "energy_above_hull_meV_per_atom": 38, "magnetic_order": "none"}, "notes_on_the_results": {"notes": ["No mode is imaginary at the wavevectors that were calculated. Between them the interpolation dips to 11i cm⁻¹ in a few modes, which is probably its own error. Calculated directly at q = (1/4, 0, 0), where it gave 3i, the lowest mode is 16 cm⁻¹.", "The mode of 6 cm⁻¹ at Γ is within the calculation's noise of zero, and so might be imaginary.", "The zone's boundary is listed only where a wave doubles the cell. The softest mode there has 72% of its kinetic energy on Pb and 25% on O. O moves furthest.", "The displacements are unsettled and may be far off, and the sums at 50 to 200 K are less sure than the rest, since they rest on the longest waves, which the interpolation makes too soft."]}, "run_times": {"this_property": ["r²SCAN single point, 36 runs (10 atoms): from 14 s (128 k-points) to 28 s (160 k-points) on 4 vCPUs (AMD EPYC), summing to 12 min.", "r²SCAN single point, 130 runs: from 7 s (20 atoms, 64 k-points) to 88 s (80 atoms, 20 k-points) on 16 vCPUs (AMD EPYC), summing to 45 min.", "r²SCAN DFPT permittivity and Born charges with their ground state (10 atoms, 64 k-points, further k-points of its own for the field's response): 17 s on 16 vCPUs (AMD EPYC).", "phonopy, phonon spectrum and thermal properties from given force constants (10 atoms): 3 s on 4 vCPUs (AMD EPYC).", "phonopy, phonon density of states from given force constants (10 atoms): 2 s on 4 vCPUs (AMD EPYC).", "phonopy, phonon dispersion from given force constants (10 atoms): 2 s on 4 vCPUs (AMD EPYC).", "Together these used 13 vCPU-hours."]}}